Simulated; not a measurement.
{"conductor": "W (bcc)", "space_group": "Im-3m (229)", "shape": "a free-standing (100) film", "atoms_in_the_bare_cut's_repeat": "W7", "nominal_thickness_nm_at_r²SCAN's_lattice": 1.11, "series": ["The (100) films of W (bcc)", "Conductors' bare films of about 1.15 nm in thickness"], "about": "The ballistic conductance counts the channels that are open along the current, with the atoms at rest. It's the most that this perfect periodic structure could pass, with ideal contacts, and isn't a resistivity: a real line conducts far less once it's longer than a mean free path, and roughness can scatter its surface's states most.", "method": "Plane-wave PAW DFT in VASP, in r²SCAN, PBEsol, RPBE and PBEsol+SOC, at 450 eV, with the datasets W_sv, about 15 Å of vacuum and no dipole correction. The structure is r²SCAN's, and in PBEsol and RPBE it's scaled evenly to that method's own bulk volume, without being relaxed again. PBEsol+SOC adds spin–orbit coupling to PBEsol's converged potential, without further self-consistency. The self-consistent run, which gives the work function, has a Gaussian smearing of 0.06 eV, and k-points that span 60 Å or more. In its fixed potential we took the bands and their slopes at 976 k-points in r²SCAN, on a mesh that is 3 times as fine near the Fermi level. Our own script then continued each level linearly across its cell of that mesh, found the chemical potential at 300 K, and averaged the number of open channels over the electrons' energies. The bulk's values are calculated likewise, along the same direction. The nominal thickness is that of a layer that holds the conductor's atoms at the bulk's mean volume for an atom. The excess energy is at 0 K, over as much of the bulk crystal as its atoms make. 1 fΩ m² is 10⁻¹⁵ Ω m², and one quantum is 77.5 µS.", "structure_found_by": "It's a flat cut through the crystal. It keeps r²SCAN's bulk lattice along its plane, in the shortest repeat. PBEsol relaxed all its atoms, both as cut and from a shaken start with no symmetry. The shaken one ended no lower, to within 4 meV, so r²SCAN then relaxed the other. Longer repeats and other packings weren't searched, so it needn't be the lowest form, and a real film might reconstruct or break up. r²SCAN's relaxation has 0.1 eV of smearing, and k-points that span 40 Å or more. With those it also tried a start with parallel moments and one with mixed signs. The cell is 0.011 eV lower with moments, so it was relaxed again with them, and the other methods start from those. Each method's final run also started from larger moments, whose state is taken, with no further relaxation, if it's over 3 meV lower. Another magnetic order may be lower still.", "tests": "Our sums gave free electrons' exact conductance within 1% in one, two and three dimensions, but they can miscount at a node or a small gap, usually upwards, unless the mesh there is very fine. Several metals' bulk conductances are within about 1% of those that a second code, our DFT code, gave by another method, and CoSi's and CuAl2's within 3%. A finer mesh moved most tested bulks' by at most about 1%. In seven films, of Cu, Ru, Mo, NiAl, MoP, CoSi and NbAs, a cutoff of 600 eV, 5 Å more vacuum, denser k-points or a finer mesh for the bands moved r²SCAN's conductance by at most 1.1%, its excess energy by 0.4% and its work function by 0.03 eV (0.7%). ", "lab_check": "The conductance hasn't been checked against measurements. The work functions missed our check, on 24 clean faces of ten elements, in films of 1.5 nm or more, against Derry, Kern and Worth's recommended values (as arXiv:1902.07811 quotes them). On average r²SCAN's were 0.28 eV (5.9%) off, PBEsol's 0.20 eV (4.2%) and RPBE's 0.41 eV (8.7%), mostly too low, where our mark was 5%. Their changes between faces were 38 to 43% off, against a mark of 35%, though about 89% had the right sign.", "doubts": ["Some of these results are doubtful; see the notes after them."], "results": {"r²SCAN": {"ballistic_conductance_along": {"[001]": {"in_quanta_of_2e2_over_h_per_nm_of_width": 13.3, "per_area_of_the_cross_section_per_fOhm_m2": 0.928, "the_bulk's_per_fOhm_m2": 0.875, "over_the_bulk's": 1.06, "quanta_with_the_chemical_potential_shifted_by_eV": {"-0.2": 12.4, "-0.1": 12.7, "+0.1": 13.8, "+0.2": 13.7}, "percent_in_the_up_spin": 54, "conductivity_over_the_bulk's_if_all_states_had_one_lifetime": 0.605}, "[011]": {"in_quanta_of_2e2_over_h_per_nm_of_width": 13.3, "per_area_of_the_cross_section_per_fOhm_m2": 0.925, "the_bulk's_per_fOhm_m2": 0.791, "over_the_bulk's": 1.17, "quanta_with_the_chemical_potential_shifted_by_eV": {"-0.2": 12.2, "-0.1": 12.4, "+0.1": 13.9, "+0.2": 13.8}, "percent_in_the_up_spin": 54, "conductivity_over_the_bulk's_if_all_states_had_one_lifetime": 0.605}}, "density_of_states_at_the_chemical_potential_per_eV_and_atom_of_the_conductor": 0.769, "the_bulk's_density_of_states": 0.37, "work_function_eV": 4.08, "excess_energy_eV_per_atom": 0.787, "excess_energy_per_nominal_surface_J_m2": 4.38, "moments_in_the_atoms'_spheres_muB": {"least": -0.08, "most": 0.43, "sum": 0.8}}, "PBEsol": {"lengths_scaled_by": 0.9949, "ballistic_conductance_along": {"[001]": {"in_quanta_of_2e2_over_h_per_nm_of_width": 13.9, "per_area_of_the_cross_section_per_fOhm_m2": 0.975, "the_bulk's_per_fOhm_m2": 0.989, "over_the_bulk's": 0.986, "quanta_with_the_chemical_potential_shifted_by_eV": {"-0.2": 10.5, "-0.1": 12.4, "+0.1": 14.8, "+0.2": 14.5}, "conductivity_over_the_bulk's_if_all_states_had_one_lifetime": 0.52}, "[011]": {"in_quanta_of_2e2_over_h_per_nm_of_width": 13.9, "per_area_of_the_cross_section_per_fOhm_m2": 0.976, "the_bulk's_per_fOhm_m2": 0.907, "over_the_bulk's": 1.08, "quanta_with_the_chemical_potential_shifted_by_eV": {"-0.2": 10.4, "-0.1": 12.3, "+0.1": 14.3, "+0.2": 14.2}, "conductivity_over_the_bulk's_if_all_states_had_one_lifetime": 0.52}}, "density_of_states_at_the_chemical_potential_per_eV_and_atom_of_the_conductor": 0.937, "the_bulk's_density_of_states": 0.442, "work_function_eV": 4.19, "excess_energy_eV_per_atom": 0.773, "excess_energy_per_nominal_surface_J_m2": 4.35, "moments_in_the_atoms'_spheres_muB": "none"}, "RPBE": {"lengths_scaled_by": 1.008, "ballistic_conductance_along": {"[001]": {"in_quanta_of_2e2_over_h_per_nm_of_width": 13.7, "per_area_of_the_cross_section_per_fOhm_m2": 0.948, "the_bulk's_per_fOhm_m2": 0.901, "over_the_bulk's": 1.05, "quanta_with_the_chemical_potential_shifted_by_eV": {"-0.2": 10.4, "-0.1": 12.2, "+0.1": 14.6, "+0.2": 14.3}, "conductivity_over_the_bulk's_if_all_states_had_one_lifetime": 0.543}, "[011]": {"in_quanta_of_2e2_over_h_per_nm_of_width": 13.5, "per_area_of_the_cross_section_per_fOhm_m2": 0.935, "the_bulk's_per_fOhm_m2": 0.819, "over_the_bulk's": 1.14, "quanta_with_the_chemical_potential_shifted_by_eV": {"-0.2": 10.2, "-0.1": 12.0, "+0.1": 14.1, "+0.2": 14.1}, "conductivity_over_the_bulk's_if_all_states_had_one_lifetime": 0.543}}, "density_of_states_at_the_chemical_potential_per_eV_and_atom_of_the_conductor": 0.98, "the_bulk's_density_of_states": 0.428, "work_function_eV": 3.94, "excess_energy_eV_per_atom": 0.698, "excess_energy_per_nominal_surface_J_m2": 3.83, "moments_in_the_atoms'_spheres_muB": "none"}, "PBEsol+SOC": {"lengths_scaled_by": 0.9949, "ballistic_conductance_along": {"[001]": {"in_quanta_of_2e2_over_h_per_nm_of_width": 9.4, "per_area_of_the_cross_section_per_fOhm_m2": 0.659, "the_bulk's_per_fOhm_m2": 0.89, "over_the_bulk's": 0.74, "quanta_with_the_chemical_potential_shifted_by_eV": {"-0.2": 7.34, "-0.1": 8.61, "+0.1": 8.88, "+0.2": 10.4}, "conductivity_over_the_bulk's_if_all_states_had_one_lifetime": 0.333}, "[011]": {"in_quanta_of_2e2_over_h_per_nm_of_width": 9.24, "per_area_of_the_cross_section_per_fOhm_m2": 0.648, "the_bulk's_per_fOhm_m2": 0.824, "over_the_bulk's": 0.787, "quanta_with_the_chemical_potential_shifted_by_eV": {"-0.2": 7.2, "-0.1": 8.54, "+0.1": 8.63, "+0.2": 10.0}, "conductivity_over_the_bulk's_if_all_states_had_one_lifetime": 0.333}}, "density_of_states_at_the_chemical_potential_per_eV_and_atom_of_the_conductor": 0.867, "the_bulk's_density_of_states": 0.411}}, "agreement_on_the_conductance_per_area": {"[001]": {"range_across_methods_as_percent_of_their_mean": 36, "it_is": "above the bulk's in some methods, and below it in others"}, "[011]": {"range_across_methods_as_percent_of_their_mean": 38, "it_is": "above the bulk's in some methods, and below it in others"}}, "inside_the_film": {"about": "In r²SCAN. The shares of the conductance along [001] weigh each state by its projections on the atoms' spheres, which favour d orbitals.", "layers": 7, "spacings_of_the_top_layers_in_the_bulk_and_here_A": [[1.586, 1.402], [1.586, 1.623], [1.586, 1.568]], "percent_of_the_conductance_by_layer_from_the_top": [["W", 29.9], ["W", 7.1], ["W", 10.6], ["W", 4.8], ["W", 10.6], ["W", 7.1], ["W", 29.9]]}, "structure_in_r²SCAN": {"repeat_A": [[3.1728, 0.0, 0.0], [0.0, 3.1728, 0.0]], "currents'_directions": {"[001]": [1.0, 0.0, 0.0], "[011]": [0.707, -0.707, 0.0]}, "atoms_A": [["W", 0.0, 0.0, 7.657], ["W", 1.586, 1.586, 9.059], ["W", 0.0, 0.0, 10.682], ["W", 1.586, 1.586, 12.25], ["W", 0.0, 0.0, 13.818], ["W", 1.586, 1.586, 15.441], ["W", 0.0, 0.0, 16.843]], "their_moments_muB": [0.44, -0.08, 0.08, -0.04, 0.08, -0.08, 0.44]}, "notes_on_the_results": {"doubts": ["The density hadn't fully settled in the relaxation's last step, so the structure and the moments that are listed with it are less sure.", "It has moments in r²SCAN, unlike the bulk in these runs. r²SCAN tends to overestimate a metal's moments, so they may be too large or spurious.", "The methods differ by over half on the largest moment, which is part of their spread."]}, "run_times": ["r²SCAN relaxation of a bulk crystal, in VASP, 2 runs (1 atoms): 13 to 32 s each on 16 vCPUs (AMD EPYC, Intel Xeon).", "r²SCAN bands of a bulk crystal, in VASP (1 atoms): 272 s on 16 vCPUs (AMD EPYC).", "PBEsol relaxation of a bulk crystal, in VASP, 2 runs (1 atoms): 5 to 12 s each on 16 vCPUs (AMD EPYC).", "PBEsol bands of a bulk crystal, in VASP (1 atoms): 67 s on 16 vCPUs (Intel Xeon).", "RPBE relaxation of a bulk crystal, in VASP, 2 runs (1 atoms): 11 to 16 s each on 16 vCPUs (AMD EPYC, Intel Xeon).", "RPBE bands of a bulk crystal, in VASP (1 atoms): 48 s on 16 vCPUs (Intel Xeon).", "PBEsol bands with spin–orbit coupling of a bulk crystal, in VASP (1 atoms): 193 s on 16 vCPUs (Intel Xeon).", "PBEsol relaxation of a film, in VASP, 2 runs (7 atoms): 62 to 442 s each on 16 vCPUs (AMD EPYC, Intel Xeon).", "r²SCAN relaxation of a film, in VASP, 2 runs (7 atoms): 345 to 466 s each on 16 vCPUs (AMD EPYC).", "r²SCAN single point of a film, in VASP, 3 runs (7 atoms): 379 to 599 s each on 16 vCPUs (AMD EPYC, Intel Xeon).", "r²SCAN bands of a film, in VASP (7 atoms): 6,502 s on 16 vCPUs (AMD EPYC).", "r²SCAN single point of a bulk crystal, in VASP (1 atoms): 37 s on 16 vCPUs (AMD EPYC).", "PBEsol bands of a film, in VASP (7 atoms): 2,109 s on 16 vCPUs (AMD EPYC).", "PBEsol single point of a film, in VASP (7 atoms): 191 s on 16 vCPUs (AMD EPYC).", "PBEsol single point of a bulk crystal, in VASP (1 atoms): 30 s on 16 vCPUs (Intel Xeon).", "RPBE bands of a film, in VASP (7 atoms): 4,689 s on 16 vCPUs (AMD EPYC).", "RPBE single point of a film, in VASP (7 atoms): 239 s on 16 vCPUs (AMD EPYC).", "RPBE single point of a bulk crystal, in VASP (1 atoms): 21 s on 16 vCPUs (AMD EPYC).", "PBEsol bands with spin–orbit coupling of a film, in VASP (7 atoms): 7,073 s on 16 vCPUs (Intel Xeon)."]}